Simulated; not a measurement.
{"formula": "Sr2ScVO6", "space_group": "Fm-3m", "property": "band gap", "method": {"name": "HSE06, without phonons or spin–orbit coupling, but for the values that name the coupling", "program": "dft", "known_error": "In our tests on 25 oxides of early transition metals to which it gave 2 to 4 eV, HSE06 missed the measured gap, mostly an edge of absorption, by 0.4 eV on average, and was usually too wide."}, "notes": ["HSE06's band edges were sought on its k-mesh, at points where the ground state's bands lie at or near their edges, and where its own levels pointed to a narrower gap. So a place that symmetry doesn't fix is usually taken from those bands, and is only rough.", "Coordinates of k are in the reciprocal axes of the conventional cell."], "values": {"band_gap_eV": 2.67, "gap_type": "indirect", "valence_top_at": "Γ", "conduction_bottom_at": "X", "least_direct_gap_eV": 2.74, "least_direct_gap_at": "near k = (0.5, 0, 0)", "band_gap_with_spin_orbit_eV": 2.67}, "structure": {"cell": {"a": 7.877}, "sites": [["Sr", "8c", 0.25, 0.25, 0.25], ["Sc", "4a", 0, 0, 0], ["V", "4b", 0.5, 0.5, 0.5], ["O", "24e", 0.2624, 0, 0]], "relaxed_in": "r²SCAN", "starting_structure": "a calculated one from the Alexandria database"}, "ground_state": {"method": "r²SCAN", "program": "dft", "energy_above_hull_meV_per_atom": 66, "band_gap_eV": 1.61, "magnetic_order": "none"}, "notes_on_the_results": {"notes": ["Spin–orbit coupling doesn't change the gap in r²SCAN on this structure, and so is taken not to change HSE06's."]}, "run_times": {"this_property": ["HSE06 single point with band energies (10 atoms, 4×4×4 k-mesh, bands at 1 k-point): 9 s on 16 vCPUs (AMD EPYC).", "r²SCAN+SOC single point with band energies (10 atoms, 4×4×4 k-mesh, with a search for the band edges over many further k-points): 6 s on 16 vCPUs (AMD EPYC).", "Together these used 4.0 vCPU-minutes.", "Of these, the runs added for a study of the band edges with spin–orbit coupling (methods run: r²SCAN+SOC) used 96 vCPU-seconds.", "A calculation may also rest on runs that weren't added for it."]}}